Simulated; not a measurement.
{"step": "MoCp(NH)* → MoCpN* + H*", "abbreviations": {"Cp": "cyclopentadienyl, C5H5"}, "face": "β-Mo₂N(001)", "about": "Part of a network of reactions for the thermal atomic layer deposition of Mo2N on itself. The slab was cut from the crystal at rev-vdW-DF2's lattice (a = 4.244, c = 7.987 Å), and is 10.3 Å thick, with its lowest 67% of atoms held and Mo and N outermost. In rev-vdW-DF2 it had the lowest surface energy of 12 endings with the film's own formula, of 8 low-index faces that aren't polar, each in its smallest cell. In rev-vdW-DF2's tests of this slab with Cl, CO and an adatom, a finer k-mesh than the energies' moved an energy of adsorption by up to 0.03 eV (1.3%), a wider cell (where the site was the same) by 0.01 eV (0.4%), and more held layers by 0.01 eV (0.6%), where the percentages are of those energies' mean size. In rev-vdW-DF2 3.5% of the bulk crystal's phonon modes are imaginary, down to 125i cm⁻¹, so it may distort, though this slab didn't. By that functional's static energies this ending would take up more N wherever the film is stable, so a lone fragment here binds to a face that would probably be partly covered. Vibrations are taken on a rigid slab, so by the reduced mass the stretch of a bond to one of its N, other than H's, can be a quarter or more too low. The film is taken to be this form of the crystal, though it may grow in another, or be amorphous.", "method": "Plane-wave PAW DFT in our DFT code. rev-vdW-DF2 made the structures and vibrations, from starts that learned potentials proposed, and r²SCAN+rVV10, optB88-vdW and RPBE are single points on those structures. optB88-vdW is close kin to rev-vdW-DF2, so their agreement shows little, and RPBE has no dispersion, so it binds large fragments too weakly. A star marks what is adsorbed. Each fragment is alone in its cell on a clean face, where a film that grows is crowded and rough. Energies are electronic, with no zero-point energy unless they say so. The slab is Mo72N36, with its lowest 72 atoms held, in a cell of 1.08 nm² by 27.5 Å, with a dipole correction. Its k-mesh is 2×2 shifted for structures and 3×3 shifted for energies, which are extrapolated from a Gaussian smearing of 0.2 eV. Each energy had a search for lower electronic states. rev-vdW-DF2's also tested for a magnet, and the other methods have spin only where it found one. Wavenumbers are with the slab held still, so by the reduced mass the stretch of a bond to one of its atoms is too low, by up to about half where that atom is much the lighter. Reactants and products are each at their lowest found, and apart, from runs that aren't among those timed here. Atoms count as bonded within 1.22 times the sum of their covalent radii plus 0.1 Å, and hollows of different stacking aren't told apart.", "search": "The learned potential PET-MAD began 18 scans and 40 guesses with the bonds half made, and refined the lowest, which it also tried at 24 other places. Another learned potential climbed from 32 copies of the lowest tops. DFT tried 3 of the lowest paths, and a lower one may exist. Moves between sites and conformers are taken to be faster than the step. One calculator jumped between all these structures, which is the likely cause of any warning on its trajectory's energy.", "known_errors": ["Against 15 barriers of small molecules on Ru, Rh, Ir and NiAl, derived from measurements (three are those of functionals that match molecular beams, one of them RPBE), the mean absolute error was 0.41 eV (46% of the mean size) in rev-vdW-DF2, 0.50 (55%) in r²SCAN+rVV10, 0.35 (39%) in optB88-vdW and 0.16 (18%) in RPBE. On average rev-vdW-DF2 put the 7 from the gas 0.56 eV (77%) too low, the 5 splittings on the surface 0.29 eV (31%) too low and the 3 recombinations 0.28 eV (22%) too high. In rev-vdW-DF2, 29 differences between them of over 0.2 eV (0.87 on average) were 58% off, and 86% had the right sign. So rev-vdW-DF2 missed our pass mark (0.2 eV and 25%, with differences under 50% off and 85% right in sign). RPBE met it. Trends between faces are barely tested. No measured case had a halogen, a precursor or a large ligand, or was on Mo or a silicide.", "In all 26 whole reactions that were checked against tabulated enthalpies (of metal halides, carbonyls and RuO₄), all four methods put the way from the gaseous precursor to the film too far uphill, by a mean 1.6 to 1.9 eV a molecule (47% to 57% of the mean size). Their spread doesn't show this error, and how it's shared among the steps is unknown.", "A random 162 steps were searched again on PET-MAD alone, about three times as hard and from another seed. In rev-vdW-DF2 its top was over 0.1 eV lower (about 14% of a typical barrier) in 24, and that much higher in 11. Only 10 of the lower ones were converged saddles that lead to the products, and those were at most 0.5 eV lower.", "As a test of the program alone, VASP made r²SCAN+rVV10 single points on the same structures for 1099 steps of smaller fragments without spin. Its barriers differed from our DFT code's by a mean 0.004 eV (0.6% of their mean size), and by at most 0.03."], "outcome": "The top is a saddle that was converged on DFT's forces, with a negative curvature along its mode. DFT relaxations from its two sides gave the structures before and after it. Those could stop at 0.05 eV/Å, so either may be a shelf and no true minimum.", "top_above_the_reactants_eV": {"rev-vdW-DF2": 1.23, "r²SCAN+rVV10": 1.28, "optB88-vdW": 1.28, "RPBE": 1.26, "range": "0.05 eV, 4% of their mean size (0.05 eV without RPBE)"}, "reaction_energy_eV": {"rev-vdW-DF2": 0.38, "r²SCAN+rVV10": 0.49, "optB88-vdW": 0.48, "RPBE": 0.52, "range": "0.14 eV, 30% of their mean size (0.11 eV without RPBE)", "signs": "agree"}, "rates": {"about": "By transition-state theory, at kT/h over the highest in free energy of the top and the two sides, with no tunnelling, diffusion or count of equivalent paths. Where two fragments meet, a constant is per site, and is to be multiplied by both coverages. The adsorbate's atoms vibrate harmonically on a rigid slab, with imaginary modes and those under 50 cm⁻¹ raised to that, which understates the entropy of what is loosely bound.", "°C": [200, 300, 400], "forward": {"rev-vdW-DF2_zero_point_change_to_the_top_eV": -0.21, "rev-vdW-DF2_prefactor_over_the_top_at_300_°C_per_s": "1.3e+13", "log10_rate_constant_per_s": {"rev-vdW-DF2": [2.1, 4.1, 5.5], "r²SCAN+rVV10": [1.6, 3.7, 5.1], "optB88-vdW": [1.5, 3.6, 5.1], "RPBE": [1.8, 3.9, 5.3], "range": [0.6, 0.5, 0.4], "range_without_RPBE": [0.6, 0.5, 0.4]}}, "backward": {"rev-vdW-DF2_zero_point_change_to_the_top_eV": 0.01, "rev-vdW-DF2_prefactor_over_the_top_at_300_°C_per_s": "1.5e+13", "log10_rate_constant_per_s": {"rev-vdW-DF2": [3.9, 5.5, 6.7], "r²SCAN+rVV10": [4.6, 6.1, 7.2], "optB88-vdW": [4.4, 6.0, 7.1], "RPBE": [5.2, 6.6, 7.6], "range": [1.3, 1.1, 0.9], "range_without_RPBE": [0.7, 0.6, 0.5]}}}, "in_rev-vdW-DF2": {"apart": {"MoCp(NH)*": "Mo to 4 Mo and 1 N; N to 2 Mo", "MoCpN*": "Mo to 4 Mo; C to 1 Mo; N to 1 Mo", "H*": "H to 4 Mo"}, "along_the_path": {"before": {"eV_against_the_top_on_the_structures_mesh": -1.23, "parting_N12–H13_Å": 1.02, "bonded": "Mo to 4 Mo and 1 N; N to 2 Mo"}, "top": {"eV_against_the_top_on_the_structures_mesh": 0.0, "parting_N12–H13_Å": 1.44, "bonded": "Mo to 4 Mo and 1 N; N to 2 Mo; H to 2 Mo"}, "after": {"eV_against_the_top_on_the_structures_mesh": -0.32, "parting_N12–H13_Å": 2.1, "bonded": "Mo to 4 Mo and 1 N; N to 2 Mo; H to 2 Mo"}}, "at_the_top": {"bonds_to_the_slab_Å": {"Mo1–N(s)": [2.02], "Mo1–Mo(s)": [2.69, 2.77, 2.94, 2.97], "N12–Mo(s)": [2.04, 2.13], "H13–Mo(s)": [1.97, 2.08]}, "own_bonds_Å": {"Mo1–C2": 2.33, "Mo1–C4": 2.36, "C2–C4": 1.42, "Mo1–C6": 2.35, "C4–C6": 1.42, "Mo1–C8": 2.36, "C6–C8": 1.43, "Mo1–C10": 2.34, "C2–C10": 1.43, "C8–C10": 1.43, "Mo1–N12": 2.03}, "bader_charge_e": -0.59, "bader_charges_e": {"Mo1": 0.98, "C2": -0.14, "C4": -0.12, "C6": -0.13, "C8": -0.14, "C10": -0.15, "N12": -1.16}, "work_function_eV": {"clean": 4.15, "with_it": 3.93}, "d_band_centre_of_the_bonded_atoms_when_clean_eV": -0.31, "largest_move_of_a_slab_atom_Å": 0.43, "wavenumbers_cm-1": "1215i 43 46 65 160 163 183 320 337 353 369 423 536 584 589 634 770 784 788 809 826 855 873 963 992 994 1043 1051 1104 1242 1341 1353 1408 1412 3133 3137 3148 3149 3160", "structure_Å": "Mo1 0.00 0.00 1.58; C2 0.32 -1.22 3.54; H3 -0.09 -2.22 3.63; C4 -0.33 -0.02 3.91; H5 -1.35 0.07 4.29; C6 0.53 1.07 3.61; H7 0.31 2.12 3.74; C8 1.75 0.53 3.07; H9 2.62 1.11 2.79; C10 1.62 -0.89 3.03; H11 2.38 -1.60 2.72; N12 -2.00 -0.02 1.29; H13 -3.22 0.63 0.90; Mo(s) 1.25 -1.45 -0.32; Mo(s) -1.84 1.46 -0.24; N(s) -0.21 0.10 -0.43; Mo(s) 1.29 1.68 -0.22; Mo(s) -1.86 -1.44 -0.17; Mo(s) -4.70 1.53 -0.25"}}, "run_times": ["a search for a fragment's poses with the learned potential PET-MAD (121 atoms): 1,044 s on 16 vCPUs (AMD EPYC).", "a search for a step's saddles with the learned potential PET-MAD (121 atoms): 900 s on 16 vCPUs (AMD EPYC).", "rev-vdW-DF2 search for a saddle and its ends in our DFT code, with the learned potential PET-MAD choosing the steps, 2 runs (121 atoms): 697 to 1,082 s each on 16 vCPUs (AMD EPYC, Intel Xeon).", "rev-vdW-DF2 relaxation of a slab in our DFT code (108 atoms): 56 s on 16 vCPUs (AMD EPYC).", "rev-vdW-DF2 single point on a slab in our DFT code, with a search for lower electronic states, 3 runs (108 to 121 atoms): 31 to 1,487 s each on 16 vCPUs (AMD EPYC, Intel Xeon).", "r²SCAN+rVV10 single point on a slab in our DFT code, with a search for lower electronic states, 2 runs (108 to 121 atoms): 227 to 398 s each on 16 vCPUs (AMD EPYC, Intel Xeon).", "optB88-vdW single point on a slab in our DFT code, with a search for lower electronic states, 2 runs (108 to 121 atoms): 95 to 306 s each on 16 vCPUs (Intel Xeon).", "RPBE single point on a slab in our DFT code, with a search for lower electronic states, 2 runs (108 to 121 atoms): 77 to 122 s each on 16 vCPUs (AMD EPYC, Intel Xeon).", "searches for saddles and their ends with a learned potential, and not DFT (121 atoms): 18 s on one shared H100.", "rev-vdW-DF2 force constants of an adsorbate by finite differences in our DFT code, 3 runs (121 atoms): 536 to 4,160 s each on 16 vCPUs (AMD EPYC, Intel Xeon)."]}